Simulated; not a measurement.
{"formula": "LiSr2Ge3", "space_group": "Fmmm", "property": "Seebeck coefficient against doping and temperature", "of": {"carriers": "electrons"}, "method": {"name": "Boltzmann equation at a constant relaxation time, on r²SCAN's bands with spin–orbit coupling", "program": "The DFT code and BoltzTraP2 26.3.1", "known_error": "In our tests on six undoped semimetals at 300 K, it had the wrong sign in four, and missed the measured coefficients by 9 to 177 μV/K. In later tests with the DFT code on ScAs and WSi₂, whose bands overlap by over 1 eV, it had the right signs, and missed their small coefficients by up to 7 μV/K. Our only test on a doped crystal whose bands overlap by over 0.1 eV in r²SCAN was Cu₃SbSe₄, which is really a semiconductor, and there it missed measured coefficients by up to 340 μV/K."}, "notes": ["BoltzTraP2 interpolated the bands from 706 k-points that symmetry leaves distinct, and misses further points near the edges by about 2 meV.", "Each mass is that of one parabolic band with as many electrons and the same conductivity or Seebeck coefficient. Those are of the electrons alone, and count the undoped crystal's own among them.", "The values without an axis are for grains of all orientations side by side.", "While one sign of carrier conducts, the coefficient depends on how the relaxation time changes with energy, and not on its length. The second set of values has scattering in proportion to the density of states, which in doped crystals missed measurements by more, nearly always falling short, and sometimes had the wrong sign. Among undoped semimetals it had the measured sign in CoSi, NbP, NbAs, TaAs and ScAs, but on r²SCAN's bands not in Fe₂VAl.", "Doping only moves the Fermi level in the static crystal's bands, which is crude at 10²¹ per cm³. Phonon drag and polarons are left out, and whether the crystal can be so doped or so heated isn't calculated."], "caution": "Some of these results are doubtful; see the notes after them.", "structure": {"cell": {"a": 8.697, "b": 9.205, "c": 14.97}, "sites": [["Li", "8i", 0, 0, 0.1659], ["Sr", "8f", 0.25, 0.25, 0.25], ["Sr", "8h", 0, 0.2588, 0], ["Ge", "8i", 0, 0, 0.3341], ["Ge", "16n", 0.2497, 0, 0.0827]], "relaxed_in": "r²SCAN", "starting_structure": "a calculated one from the Materials Project"}, "values": {"net_doping_per_cm3": [1e+18, 1e+19, 1e+20, 1e+21], "seebeck_coefficient_microvolt_per_K": {"300 K": [-7, -8, -9, -26], "600 K": [-19, -20, -23, -43], "900 K": [-28, -29, -32, -54]}, "seebeck_coefficient_with_scattering_by_density_of_states_microvolt_per_K": {"300 K": [5, 4, 3, -8], "600 K": [26, 26, 22, -9], "900 K": [34, 34, 31, 1]}, "seebeck_coefficient_by_axis_microvolt_per_K": {"a": {"300 K": [2, 2, -1, -29], "600 K": [-9, -10, -13, -44], "900 K": [-21, -22, -25, -52]}, "b": {"300 K": [13, 13, 12, 9], "600 K": [30, 30, 28, 8], "900 K": [40, 40, 38, 8]}, "c": {"300 K": [-50, -50, -46, -38], "600 K": [-99, -99, -94, -67], "900 K": [-129, -129, -124, -91]}}, "conductivity_over_relaxation_time_1e18_per_ohm_m_s": {"300 K": [36, 36, 37, 48], "600 K": [38, 38, 39, 50], "900 K": [41, 41, 42, 52]}, "conductivity_over_relaxation_time_by_axis_1e18_per_ohm_m_s": {"a": {"300 K": [56, 56, 55, 71], "600 K": [60, 60, 60, 75], "900 K": [65, 65, 65, 79]}, "b": {"300 K": [28, 28, 27, 24], "600 K": [30, 30, 29, 25], "900 K": [33, 32, 32, 28]}, "c": {"300 K": [26, 26, 28, 51], "600 K": [26, 26, 28, 51], "900 K": [27, 27, 29, 51]}}, "undoped_seebeck_coefficient_microvolt_per_K": {"300 K": -7, "600 K": -19, "900 K": -28}, "undoped_seebeck_coefficient_with_scattering_by_density_of_states_microvolt_per_K": {"300 K": 5, "600 K": 26, "900 K": 34}, "undoped_seebeck_coefficient_by_axis_microvolt_per_K": {"a": {"300 K": 2, "600 K": -9, "900 K": -21}, "b": {"300 K": 13, "600 K": 30, "900 K": 40}, "c": {"300 K": -50, "600 K": -99, "900 K": -129}}, "undoped_conductivity_over_relaxation_time_1e18_per_ohm_m_s": {"300 K": 36, "600 K": 38, "900 K": 41}, "undoped_conductivity_over_relaxation_time_by_axis_1e18_per_ohm_m_s": {"a": {"300 K": 56, "600 K": 60, "900 K": 65}, "b": {"300 K": 28, "600 K": 30, "900 K": 33}, "c": {"300 K": 26, "600 K": 26, "900 K": 27}}, "undoped_carriers_of_each_sign_per_cm3": {"300 K": 4.5e+20, "600 K": 4.9e+20, "900 K": 5.6e+20}, "fermi_level_above_the_conduction_band_bottom_eV": {"300 K": [0.15, 0.15, 0.16, 0.27], "600 K": [0.14, 0.14, 0.16, 0.27], "900 K": [0.13, 0.13, 0.14, 0.25]}, "conductivity_mass_in_electron_masses": {"300 K": [0.8, 0.8, 0.81, 0.87], "600 K": [0.83, 0.83, 0.83, 0.88], "900 K": [0.86, 0.86, 0.87, 0.91]}, "seebeck_mass_in_electron_masses": {"300 K": [1.2, 1.2, 1.3, 1.8], "600 K": [1.4, 1.4, 1.4, 1.6], "900 K": [1.5, 1.5, 1.5, 1.6]}, "highest_power_factor_over_relaxation_time_1e10_W_per_m_K2_s": {"300 K": 3.3, "600 K": 9.4, "900 K": 15}, "doping_at_that_power_factor_per_cm3": {"300 K": 1e+21, "600 K": 1e+21, "900 K": 1e+21}, "seebeck_coefficient_at_that_power_factor_microvolt_per_K": {"300 K": -26, "600 K": -43, "900 K": -54}, "overlap_of_these_bands_eV": 0.46}, "ground_state": {"method": "r²SCAN", "program": "dft", "energy_above_hull_meV_per_atom": 0, "magnetic_order": "none"}, "notes_on_the_results": {"notes": ["The undoped crystal's own electrons and holes change the coefficient by 10 μV/K or more up to 10²¹ per cm³ at 300 K, up to 10²¹ at 600 K and up to 10²¹ at 900 K, and the second set's often at heavier doping and lower temperature too. Those values hang on the overlap, and on giving electrons and holes the same relaxation time. r²SCAN can close a real gap. HSE06 gives these bands no gap.", "The bands have an overlap of 0.46 eV, against an overlap of 0.47 eV without spin–orbit coupling. A narrow gap or an overlap can change much with the method, and these results with it.", "Within 0.3 eV of their bottom, the conduction bands have minima at a point near k = (0, 0.4, 0) (2 valleys), at Γ (one valley, 0.18 eV higher) and at a point near k = (0.12, 0.98, 0.02) (2 valleys, 0.24 eV higher). Here k is in the reciprocal axes of the conventional cell. Valleys with a barrier of under 15 meV between them count as one.", "If the real crystal has a gap, even HSE06 may leave it too narrow or closed, since the structure was relaxed without one, which can move the bonds that set it.", "The undoped values hang on the overlap, and the coefficient above all on the assumption that electrons and holes have the same relaxation time. At 300, 600 and 900 K the two sets disagree even in its sign, so the bands alone don't settle it.", "The highest power factor is sought among the dopings of 10¹⁷ to 10²¹ per cm³ that give the coefficient the carriers' own sign, and leave the Fermi level within 0.5 eV of the overlap. At 300, 600 and 900 K it is still rising at one of those limits. At 300, 600 and 900 K its coefficient is under 100 μV/K in size, so the carriers' own conduction of heat would leave a poor thermoelectric."]}, "run_times": {"this_property": ["r²SCAN+SOC single point with band energies, 4 runs (12 atoms, 192 k-points): from 29 s (bands at 32 k-points) to 94 s (bands at 252 k-points) on 16 vCPUs (AMD EPYC), summing to 4.4 min.", "BoltzTraP2, band interpolation and Boltzmann transport (12 atoms, 8 bands, 706 irreducible k-points): 17 s on 4 vCPUs (AMD EPYC).", "BoltzTraP2, band interpolation and search for valleys (12 atoms, 8 bands, 706 irreducible k-points): 14 s on 4 vCPUs (AMD EPYC).", "Together these used 73 vCPU-minutes."]}}